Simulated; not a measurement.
{"formula": "Y5Bi2Sb2", "space_group": "Cmce", "property": "plasma frequency and Fermi velocity", "method": {"name": "r²SCAN+rVV10", "program": "The DFT code and BoltzTraP2 26.3.1", "known_error": "In our tests on 28 metals, its plasma frequencies missed the measured ones by 13% in the median and were mostly too high, most of all in the magnets Fe and FeSn, at 1.7 and 2.6 times the measured."}, "notes": ["BoltzTraP2 interpolated the bands from 558 irreducible k-points. The sums over the Fermi surface are at 300 K, without spin–orbit coupling. The plasma frequency is Drude's, unscreened. All electrons are taken to have one mean free path λ, which isn't calculated. Correlations that make electrons heavier are left out.", "These are the figures of the magnetic order that is given, and can change much with that order."], "caution": "The crystal's structure or ground state is in some doubt; see the notes after the results.", "structure": {"cell": {"a": 15.389, "b": 8.211, "c": 8.211}, "sites": [["Y", "4a", 0, 0, 0], ["Y", "16g", 0.1335, 0.1584, 0.34], ["Bi", "8d", 0.2019, 0, 0], ["Sb", "8f", 0, 0.1444, 0.6429]], "relaxed_in": "r²SCAN+rVV10", "starting_structure": "a calculated one from the Alexandria database"}, "values": {"plasma_frequency_eV": 1.73, "rms_fermi_velocity_1e5_m_per_s": 2.47, "resistivity_times_mean_free_path_1e-16_ohm_m2": 43.9, "lowest_plasma_frequency_eV": 1.67, "highest_plasma_frequency_eV": 1.82, "resistivity_times_mean_free_path_along_best_axis_1e-16_ohm_m2": 38.8, "resistivity_times_mean_free_path_along_worst_axis_1e-16_ohm_m2": 48.3, "spin_polarisation_of_current_percent": 23}, "ground_state": {"method": "r²SCAN+rVV10", "program": "dft", "energy_above_hull_meV_per_atom": 45, "magnetic_order": "ferromagnetic"}, "notes_on_the_results": {"notes": ["The plasma frequency is 1.82 eV along b, 1.70 along c and 1.67 along a, with a root mean square of 1.73.", "The resistivity times λ is 38.8 × 10⁻¹⁶ Ω m² along b, 45.7 along c and 48.3 along a, with a harmonic mean of 43.9.", "The mean plasma frequency is 1.36 eV for the majority spin and 1.08 eV for the minority spin, which add in squares. In these sums the two spins have 0.28 and 0.27 states per eV and atom, with root-mean-square velocities of 2.71 and 2.20 × 10⁵ m/s. With one relaxation time, the current's spin polarisation is 23%, in favour of the majority spin.", "The remaining notes are on the crystal's structure and ground state.", "DFT often gives a metal weak moments that the real one lacks, so this one's may not be real."]}, "run_times": {"this_property": ["r²SCAN+rVV10 single point with band energies, 7 runs (18 atoms, 192 k-points, spin-polarised): from 51 s (bands at 84 k-points) to 3.8 min (bands at 320 k-points) on 16 vCPUs, summing to 13 min.", "BoltzTraP2, band interpolation and Boltzmann transport, 4 runs (18 atoms, 18 bands): from 3 s (36 irreducible k-points) to 5 s (558 irreducible k-points) on 4 vCPUs (Intel Xeon), summing to 15 s.", "Together these used 3.5 vCPU-hours."]}}